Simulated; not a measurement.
{"material": "amorphous SiO₂/largely crystalline HfO₂ with an oxide layer of 50% Bi and 50% La", "family": "dipole layers between amorphous silica and largely crystalline hafnia", "design": {"dopant": "La", "codopant": "Bi", "share": 50}, "added_cations_1e14_per_cm2": {"Bi": 3.63, "La": 3.63}, "method": "Learned potentials made this structure. NEP89 quenched the two films, and PET-MAD relaxed them, and then, with every mass set to 25 u, melted the middle of the stack at 5000 K, held it at 3200 K for 4.5 ps, cooled it to 1400 K in 9 ps and then to 100 K, and relaxed it. r²SCAN at 500 eV (PAW, Γ point, dipole correction) then relaxed it for up to 12 steps, towards 0.12 eV/Å. Atoms tagged 0 stayed where the potentials put them, and those tagged 2 moved as one body. The undoped stacks' and crystalline oxides' values were calculated beforehand in the DFT code, with the same PAW files. A threshold shift is the vacuum step of a blank, which is the same stack with a layer of HfO₂, less this stack's.", "check_against_measurements": "This method missed its check: for six elements, differences between mean shifts were 0.32 V off, where 0.25 was allowed and predicting no change gives 0.44. That supports a large change's direction, and not its size. The other quantities are unchecked. No measured shift was compared for Bi.", "limits": "There is no silicon channel, gate metal or fixed charge, and the layer was put at the interface by hand. The potentials have no explicit long-range electrostatics. PET-MAD's energies favour large dipoles more than r²SCAN's do, so it probably exaggerates differences between layers. The slab's free faces can set its gap. The melt's height is fixed by an assumed volume for each oxide, which the added thickness mostly repeats.", "note": "This is one small glass. Its step scatters from glass to glass by 0.6 to 1.2 V, depending on the layer, so only the mean of many is a prediction. A state's shares are as the DFT code divides it among the atoms, and another division would give other shares.", "zero_of_the_shifts": "The blank only adds HfO₂ to HfO₂, which should shift nothing, yet its vacuum step lies 0.26 ± 0.05 V from that of the stack with no layer, for an unknown cause. So the zero of these shifts is unsure by about that much, and those from the blank were mostly more negative than the measured ones.", "threshold_shift_of_all_cells_V": {"mean": -0.727, "standard_error": 0.077, "cells": 128, "mean_from_the_stack_with_no_layer": -0.463}, "r2SCAN": {"vacuum_step_hafnia_less_silica_eV": -0.774, "slab_gap_eV": 3.988, "highest_filled_state_shares": {"O": 0.84, "Si": 0.01, "Hf": 0.03, "La": 0.01, "Bi": 0.11}, "lowest_empty_state_shares": {"O": 0.49, "Si": 0.01, "Hf": 0.11, "La": 0.04, "Bi": 0.35}, "threshold_shift_V": -0.614, "largest_force_left_eV_per_angstrom": 1.72, "dopants": {"Bi": {"effective_coordination_number": 4.17, "oxygen_bond_angstrom": 2.221, "share_of_its_oxygens_on_Si": 0.29, "share_of_its_oxygens_on_Hf": 0.53}, "La": {"effective_coordination_number": 5.12, "oxygen_bond_angstrom": 2.413, "share_of_its_oxygens_on_Si": 0.53, "share_of_its_oxygens_on_Hf": 0.29}}, "Si_O_Si_bridges": 43, "oxygens_on_one_Si": 10, "O_O_bonds": 0}, "structure_from_the_learned_potentials": {"cell_angstrom": [10.5, 10.5, 30.0], "elements": "O O O Si O O Si Si O O O O O O Si O O Si Si O O O Si O O Si Si Si Si O O O Si Si O O O O O O O O O Si O Si O O O O O O Si Si Si O Si O Si O Si O O Si O Si Si O O O O O O O Hf O O O Hf O O O Hf O O O O Hf Hf Hf O Hf Hf Hf O Hf Hf O Hf O Hf Hf O O O Hf Hf O O O O O Hf O O O Hf O O O Hf Hf O Hf O Hf Hf O O O O O O O O O Hf O O O O O O O O O La O O O Bi La O Bi Bi O La O O O O Bi O La", "tags": "00101011101100111000011000001111010101111000110011001100011111110000110021212221121112122211212111211121221221111212221222212111111222112222121211111111111111111111", "positions_angstrom": [[1.993, 1.491, 9.049], [4.124, 2.274, 7.652], [2.828, 7.99, 12.349], [9.264, 4.665, 6.128], [8.631, 8.91, 10.234], [5.684, 2.677, 5.621], [4.684, 10.043, 9.727], [3.754, 4.277, 11.201], [8.308, 0.854, 10.52], [8.797, 4.752, 7.683], [7.44, 8.19, 12.421], [0.687, 5.811, 10.001], [2.145, 7.383, 8.113], [10.11, 0.345, 8.805], [6.378, 5.58, 10.515], [10.42, 4.112, 12.092], [3.577, 3.602, 9.775], [0.971, 0.713, 8.042], [4.201, 2.12, 6.047], [4.209, 0.537, 5.684], [8.827, 8.846, 6.138], [7.273, 5.237, 11.81], [8.719, 10.289, 9.38], [0.707, 1.694, 6.759], [6.186, 9.282, 6.117], [2.077, 8.446, 6.88], [9.853, 7.606, 6.448], [4.667, 9.713, 6.505], [5.309, 1.912, 11.555], [3.155, 6.009, 14.155], [0.623, 5.736, 15.824], [6.637, 4.727, 9.178], [0.854, 7.152, 9.077], [8.099, 2.371, 10.985], [7.365, 2.613, 7.752], [4.839, 5.445, 11.042], [4.688, 10.034, 8.094], [3.365, 9.28, 10.216], [0.78, 6.494, 12.72], [1.0, 8.304, 10.256], [4.234, 3.005, 12.156], [10.065, 7.369, 8.074], [2.804, 2.816, 5.474], [7.881, 3.848, 8.669], [4.538, 1.005, 10.473], [7.353, 1.619, 13.655], [1.689, 9.894, 7.484], [1.978, 3.761, 7.75], [8.395, 2.373, 12.582], [6.663, 7.099, 10.074], [3.549, 8.567, 6.204], [7.71, 10.076, 8.141], [2.134, 7.054, 13.468], [0.828, 5.278, 11.564], [2.926, 2.761, 8.619], [8.186, 3.61, 5.455], [1.425, 3.113, 6.365], [6.038, 9.498, 10.426], [0.395, 7.364, 15.862], [5.96, 1.174, 12.853], [7.187, 8.418, 10.834], [6.507, 2.683, 10.824], [7.053, 2.768, 14.732], [2.129, 8.991, 11.22], [9.304, 6.249, 5.711], [7.235, 2.443, 6.129], [7.643, 9.903, 6.53], [7.726, 0.898, 5.839], [8.791, 3.35, 9.917], [2.395, 4.846, 11.744], [0.268, 4.088, 5.795], [0.856, 7.983, 5.896], [8.267, 4.831, 24.492], [1.561, 1.336, 20.751], [1.723, 3.078, 24.116], [8.762, 3.951, 16.62], [8.265, 1.332, 24.488], [0.251, 10.08, 22.731], [9.638, 8.329, 23.018], [4.095, 1.291, 20.863], [9.572, 8.118, 15.417], [0.249, 3.081, 22.729], [5.347, 4.891, 19.043], [4.804, 8.68, 17.046], [9.185, 2.748, 18.92], [2.974, 10.086, 22.533], [9.336, 6.792, 18.852], [1.724, 10.079, 24.119], [1.724, 6.578, 24.112], [6.974, 6.579, 24.12], [1.287, 2.81, 18.706], [2.797, 6.531, 20.453], [4.39, 8.331, 23.015], [5.351, 1.348, 19.156], [3.018, 8.331, 24.485], [5.357, 8.277, 19.069], [7.968, 6.582, 20.368], [9.243, 10.121, 18.921], [6.97, 3.079, 24.117], [1.262, 10.202, 18.753], [7.924, 3.106, 20.464], [7.859, 10.061, 20.442], [0.575, 1.33, 24.545], [5.591, 4.647, 16.966], [3.018, 4.829, 24.483], [9.637, 1.329, 23.017], [0.078, 1.293, 19.361], [5.826, 8.333, 24.545], [5.5, 3.078, 22.727], [9.371, 8.38, 20.896], [9.33, 1.287, 20.962], [1.54, 7.959, 14.733], [6.921, 3.251, 16.738], [2.976, 6.581, 22.529], [3.926, 0.22, 15.137], [5.502, 6.581, 22.73], [4.385, 1.329, 23.017], [0.577, 4.832, 24.542], [4.11, 8.414, 20.781], [8.225, 10.08, 22.534], [6.973, 10.08, 24.117], [9.636, 4.83, 23.018], [8.268, 8.329, 24.49], [2.65, 3.136, 20.312], [0.577, 8.327, 24.543], [2.711, 10.135, 20.4], [10.437, 8.464, 19.116], [6.613, 3.11, 18.805], [6.786, 4.853, 20.565], [1.614, 4.977, 20.092], [3.848, 10.35, 18.774], [8.224, 6.58, 22.534], [0.252, 6.579, 22.723], [5.825, 4.829, 24.542], [4.078, 3.1, 18.93], [4.082, 4.837, 20.87], [4.389, 4.829, 23.013], [5.824, 1.329, 24.543], [2.971, 3.075, 22.53], [3.016, 1.331, 24.493], [6.797, 1.352, 20.628], [8.222, 3.083, 22.533], [1.587, 8.185, 20.262], [5.504, 10.08, 22.724], [6.425, 10.038, 18.91], [5.862, 1.411, 17.042], [2.437, 1.297, 13.715], [9.318, 4.777, 20.732], [1.805, 3.332, 14.752], [6.523, 6.634, 18.819], [10.291, 4.587, 18.548], [9.928, 9.534, 13.705], [8.581, 5.855, 14.19], [5.834, 10.128, 15.898], [2.665, 4.834, 15.831], [1.465, 10.181, 12.09], [2.529, 9.711, 16.752], [0.94, 7.909, 17.299], [0.972, 0.257, 14.955], [6.837, 8.296, 20.65], [8.1, 0.341, 14.23], [6.818, 6.404, 13.501], [3.961, 6.545, 18.842], [9.723, 4.046, 14.387]]}, "structure_after_r2SCAN": {"cell_angstrom": [10.5, 10.5, 30.0], "elements": "O O O Si O O Si Si O O O O O O Si O O Si Si O O O Si O O Si Si Si Si O O O Si Si O O O O O O O O O Si O Si O O O O O O Si Si Si O Si O Si O Si O O Si O Si Si O O O O O O O Hf O O O Hf O O O Hf O O O O Hf Hf Hf O Hf Hf Hf O Hf Hf O Hf O Hf Hf O O O Hf Hf O O O O O Hf O O O Hf O O O Hf Hf O Hf O Hf Hf O O O O O O O O O Hf O O O O O O O O O La O O O Bi La O Bi Bi O La O O O O Bi O La", "tags": "00101011101100111000011000001111010101111000110011001100011111110000110021212221121112122211212111211121221221111212221222212111111222112222121211111111111111111111", "positions_angstrom": [[1.993, 1.491, 9.049], [4.124, 2.274, 7.652], [2.533, 8.29, 12.422], [9.264, 4.665, 6.128], [8.644, 8.966, 10.269], [5.684, 2.677, 5.621], [4.611, 10.066, 9.715], [3.807, 4.4, 11.136], [8.363, 0.848, 10.579], [8.797, 4.752, 7.683], [7.357, 8.418, 12.403], [0.79, 5.739, 9.911], [2.145, 7.383, 8.113], [10.11, 0.345, 8.805], [6.358, 5.64, 10.586], [10.642, 3.885, 11.928], [3.501, 3.608, 9.789], [0.971, 0.713, 8.042], [4.201, 2.12, 6.047], [4.209, 0.537, 5.684], [8.827, 8.846, 6.138], [6.918, 5.235, 12.051], [8.717, 10.314, 9.377], [0.707, 1.694, 6.759], [6.186, 9.282, 6.117], [2.077, 8.446, 6.88], [9.853, 7.606, 6.448], [4.667, 9.713, 6.505], [5.256, 1.952, 11.464], [2.741, 6.474, 14.358], [-0.069, 6.049, 15.811], [6.702, 4.751, 9.272], [0.854, 7.152, 9.077], [8.068, 2.383, 10.962], [7.365, 2.613, 7.752], [4.711, 5.665, 10.772], [4.688, 10.034, 8.094], [3.29, 9.308, 10.197], [0.722, 6.446, 12.486], [0.911, 8.31, 10.209], [4.322, 3.146, 12.082], [10.065, 7.369, 8.074], [2.804, 2.816, 5.474], [7.881, 3.848, 8.669], [4.453, 1.049, 10.408], [7.192, 1.71, 13.606], [1.689, 9.894, 7.484], [1.978, 3.761, 7.75], [8.321, 2.422, 12.565], [6.843, 7.104, 10.094], [3.549, 8.567, 6.204], [7.71, 10.076, 8.141], [1.748, 7.287, 13.412], [0.911, 5.204, 11.47], [2.926, 2.761, 8.619], [8.186, 3.61, 5.455], [1.425, 3.113, 6.365], [5.985, 9.516, 10.359], [-0.436, 7.618, 15.477], [5.9, 1.184, 12.731], [7.156, 8.492, 10.81], [6.493, 2.628, 10.699], [6.777, 2.87, 14.567], [1.964, 9.148, 11.131], [9.304, 6.249, 5.711], [7.235, 2.443, 6.129], [7.643, 9.903, 6.53], [7.726, 0.898, 5.839], [8.807, 3.33, 9.904], [2.471, 4.863, 11.831], [0.268, 4.088, 5.795], [0.856, 7.983, 5.896], [7.128, 5.528, 23.811], [0.414, 2.036, 20.035], [0.584, 3.775, 23.435], [7.736, 5.048, 15.902], [7.126, 2.029, 23.807], [-0.887, 10.776, 22.05], [8.499, 9.026, 22.336], [2.959, 2.004, 20.192], [8.689, 8.231, 14.898], [-0.889, 3.778, 22.048], [4.278, 5.554, 18.542], [3.801, 9.299, 16.454], [7.924, 3.346, 18.007], [1.836, 10.783, 21.852], [8.23, 7.488, 18.185], [0.585, 10.776, 23.437], [0.585, 7.275, 23.431], [5.836, 7.276, 23.439], [0.135, 3.51, 17.983], [1.654, 7.244, 19.782], [3.251, 9.028, 22.334], [4.243, 2.018, 18.506], [1.879, 9.028, 23.803], [4.258, 8.905, 18.436], [6.883, 7.26, 19.714], [8.111, 10.796, 18.238], [5.832, 3.775, 23.436], [0.138, 10.896, 18.06], [6.865, 3.763, 19.784], [6.747, 10.728, 19.761], [-0.564, 2.027, 23.863], [4.592, 5.104, 16.227], [1.879, 5.525, 23.802], [8.499, 2.026, 22.336], [-1.06, 1.99, 18.602], [4.688, 9.03, 23.864], [4.361, 3.775, 22.046], [8.254, 9.076, 20.218], [8.231, 2.061, 20.246], [0.717, 8.225, 14.373], [6.127, 3.885, 16.291], [1.838, 7.278, 21.848], [3.168, 0.792, 14.501], [4.363, 7.278, 22.049], [3.246, 2.025, 22.336], [-0.562, 5.529, 23.861], [2.99, 9.1, 20.104], [7.087, 10.776, 21.852], [5.834, 10.776, 23.436], [8.497, 5.527, 22.336], [7.129, 9.026, 23.809], [1.494, 3.82, 19.627], [-0.562, 9.024, 23.862], [1.571, 10.842, 19.715], [9.357, 9.166, 18.443], [5.466, 3.845, 18.268], [5.686, 5.543, 20.018], [0.528, 5.673, 19.412], [2.738, 11.066, 18.114], [7.086, 7.276, 21.853], [-0.887, 7.276, 22.042], [4.687, 5.526, 23.86], [2.935, 3.801, 18.239], [2.98, 5.531, 20.209], [3.25, 5.526, 22.332], [4.685, 2.026, 23.862], [1.832, 3.772, 21.848], [1.878, 2.028, 23.811], [5.696, 2.018, 19.967], [7.083, 3.78, 21.852], [0.469, 8.914, 19.65], [4.365, 10.777, 22.043], [5.304, 10.694, 18.275], [4.868, 2.107, 16.485], [1.784, 1.919, 12.997], [8.2, 5.422, 20.065], [1.39, 3.666, 14.569], [5.437, 7.246, 18.177], [9.172, 5.361, 17.828], [9.434, 9.713, 13.166], [8.999, 6.07, 13.422], [4.964, 10.744, 15.417], [2.267, 5.058, 15.87], [1.184, 10.434, 11.689], [1.583, 10.32, 16.048], [-0.002, 8.502, 16.806], [0.309, 0.78, 14.292], [5.73, 8.953, 19.982], [7.866, 0.452, 14.244], [7.132, 6.718, 13.765], [2.875, 7.197, 18.196], [9.545, 4.216, 14.18]]}, "run_times": ["melt and quench of 2 cells with the learned potential PET-MAD, 64 runs (164 atoms): 2,328 to 7,603 s each on 4 vCPUs (AMD EPYC, Intel Xeon).", "r²SCAN relaxation, 128 runs (164 atoms): 131 to 1,027 s each on 16 vCPUs (AMD EPYC, Intel Xeon).", "HSE06 single point, 4 runs (164 atoms): 417 to 1,067 s each on 16 vCPUs (AMD EPYC, Intel Xeon)."]}